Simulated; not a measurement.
{"formula": "LiCuRhF6", "space_group": "C2/c", "property": "relaxed structure and formation energy", "method": {"name": "r²SCAN", "program": "dft", "known_error": "On oxides and halides in our tests, it missed measured formation enthalpies by 0.07 eV per atom and volumes by 1% on average. Its competing phases and elements may have used any of our builds. Put on one zero, their energies agreed within 0.13 meV per atom in nine of ten, but about one magnetic run in fifty ended in another state."}, "notes": ["A learned potential took the relaxation's first steps, and DFT finished it. No distortion of lower symmetry was looked for, except any that an order of spins or orbitals brings, so the crystal may be unstable against one.", "The hull is built from a list of measured and predicted phases of these elements, in the same method. Most of those were relaxed by a learned potential and then loosely by DFT, which in a few left the potential's cell as it was.", "In our tests the cohesive energies of 22 transition metals missed by 0.4 eV per atom on average, and a compound carries its elements' errors in proportion.", "A label such as F1 counts that element's sites, in the structure's order.", "The formation energy is relative to bcc Li, fcc Cu, fcc Rh and F₂ molecules.", "Our list of phases has no other structure of this formula, so none was compared.", "r²SCAN can choose the wrong magnetic order, or give one to a crystal that really has none."], "caution": "Some of these results are doubtful; see the notes after them.", "structure": {"cell": {"a": 4.903, "b": 8.861, "c": 8.943, "beta": 91.47}, "sites": [["Li", "4e", 0, 0.3242, 0.25], ["Cu", "4a", 0, 0, 0], ["Rh", "4e", 0, 0.6556, 0.25], ["F", "8f", 0.1705, 0.1581, 0.3744], ["F", "8f", 0.176, 0.4919, 0.3731], ["F", "8f", 0.1768, 0.1838, 0.8672]], "relaxed_in": "r²SCAN", "before_relaxation": {"source": "a calculated one from the Alexandria database", "space_group": "P-31c", "cell": {"a": 5.102, "c": 9.089}, "sites": [["Li", "2c", "1/3", "2/3", 0.25], ["Cu", "2b", 0, 0, 0], ["Rh", "2d", "2/3", "1/3", 0.25], ["F", "12i", 0.0044, 0.3409, 0.6286]]}}, "values": {"formation_energy_eV_per_atom": -2.119, "energy_above_hull_meV_per_atom": 12, "cohesive_energy_eV_per_atom": 3.92, "band_gap_eV": 0.78, "gap_is_direct": false, "least_direct_gap_eV": 0.82, "density_g_per_cm3": 4.91, "volume_Å3_per_atom": 10.79, "magnetic_order": "antiferromagnetic", "kind_of_order_is_decided_in_this_method": false, "net_moment_μB_per_formula_unit": 0.0, "dimensions_of_bonding": 3, "is_polar": false, "nearest_neighbours_Å": {"Li–F": 1.92, "Cu–F": 1.93, "Rh–F": 1.96}, "neighbours": {"Li": "6 F (2 at 1.92, 2 at 2.01 and 2 at 2.03 Å) [LiF₆ octahedron, angles 86 to 94°]", "Cu": "6 F (2 at 1.93, 2 at 1.99 and 2 at 2.21 Å) [CuF₆ octahedron, uneven bonds]", "Rh": "6 F (2 at 1.96, 2 at 1.99 and 2 at 2.00 Å) [RhF₆ octahedron, angles 86 to 93°]", "F1": "1 Rh at 1.99 Å, 1 Cu at 1.99 Å and 1 Li at 2.01 Å", "F2": "1 Cu at 1.93 Å, 1 Rh at 2.00 Å and 1 Li at 2.03 Å", "F3": "1 Li at 1.92 Å, 1 Rh at 1.96 Å and 1 Cu at 2.21 Å"}, "shortest_distances_of_other_pairs_Å": {"Li–Rh": 2.87, "Cu–Rh": 3.55, "Li–Cu": 3.63}, "lowest_mixture_of_other_formulas": [{"formula": "LiRhF4", "space_group": "I4_1/a", "share_of_atoms": 0.667, "formation_energy_eV_per_atom": -2.281, "structure_is_by_analogy": true}, {"formula": "CuF2", "space_group": "P2_1/c", "share_of_atoms": 0.333, "formation_energy_eV_per_atom": -1.833, "structure_is_from": "the Materials Project"}], "energy_above_that_mixture_meV_per_atom": 12}, "notes_on_the_results": {"notes": ["The crystal's relaxation began in space group P-31c with 18 atoms in the primitive cell, and didn't keep that symmetry.", "Through its 6 F, Li shares edges with 3 Rh, and corners with 6 Cu. Through its 6 F, Cu shares corners with 6 Li and 6 Rh. Through its 6 F, Rh shares edges with 3 Li, and corners with 6 Cu.", "The magnetic order is undecided, since the lowest states are too close to rank with confidence.", "The gap depends on the order: in r²SCAN and on the same k-points, another state, with a net moment of 1.0 μB per formula unit, has a gap that is 0.20 eV narrower.", "The starting structure's symmetry leaves electrons in a partly filled degenerate level, so strains that split it were tried too, and led to this state.", "The band gap is indirect, from Γ to the zone-boundary point k = (0.5, 0.5, 0). The least direct gap lies at a point near k = (0, 0.17, 0.22). Here k is in the reciprocal axes of the conventional cell.", "Without a U, the gap in r²SCAN of a compound with moments on an open d shell can be several times too narrow."]}, "run_times": {"relaxation_and_ground_state": ["The learned potential PET-MAD, first guess at the structure, which DFT may not use (18 atoms): 11 s on 4 vCPUs (AMD EPYC).", "r²SCAN single point, 3 runs (18 atoms): from 14 s (196 k-points, light settings) to 24 s (144 k-points, spin-polarised, light settings) on 4 vCPUs (Intel Xeon), summing to 53 s.", "r²SCAN single point, 28 runs (spin-polarised): from 4 s (18 atoms, 96 k-points, light settings) to 2.8 min (72 atoms, 48 k-points, light settings) on 16 vCPUs, summing to 12 min.", "r²SCAN relaxation, 5 runs (spin-polarised): from 18 s (18 atoms, 320 k-points, 6 steps) to 2.1 min (72 atoms, 36 k-points, 11 steps) on 16 vCPUs, summing to 5.7 min.", "r²SCAN single point (18 atoms, 196 k-points, spin-polarised, light settings): 60 s on 16 vCPUs (Intel Xeon).", "r²SCAN single point with band energies, 2 runs (18 atoms, 245 k-points, spin-polarised): 25 s (bands at 324 k-points) and 54 s (bands at 82 k-points) on 16 vCPUs.", "Together these used 5.4 vCPU-hours."]}}